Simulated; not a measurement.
{"material": "amorphous Si₅₆Al₃₀B₁₄ oxide", "nominal_atomic_percent": {"Al": 10.79, "B": 5.04, "O": 64.03, "Si": 20.14}, "how_its_cells_were_made": "The learned potential PET-MAD-S 1.6 cooled 6 melts of about 101 atoms (starting temperature 4200 to 4500 K) at 120 K/ps, with its pressure corrected to DFT's, to 45% of their starting temperature, and then to 300 K in a few ps. VASP, in r²SCAN+rVV10 without spin, then relaxed each glass's atoms and volume at 0 K. Springs kept the hot anions from pairing. So fast a quench leaves more disorder than a real glass has, and the composition may really crystallise or unmix.", "cell": "Number 6 of 6. One cell's values scatter about the glass's.", "atoms_in_the_cell": {"Al": 11, "B": 5, "O": 66, "Si": 21}, "structure": {"method": "A learned potential's quench, last relaxed in r²SCAN+rVV10 by our DFT code.", "cubic_cell_side_angstrom": 11.281, "positions_angstrom": {"Al": [[3.53, 10.53, 6.23], [5.11, 6.02, 9.94], [8.66, 3.22, 4.1], [0.26, 9.36, 3.15], [3.97, 8.65, 0.05], [2.16, 0.49, 3.8], [1.23, 1.28, 6.99], [4.06, 6.8, 4.16], [3.17, 9.31, 3.32], [8.62, 2.49, 8.78], [8.5, 11.0, 8.84]], "B": [[6.49, 8.29, 1.09], [4.48, 4.15, 0.83], [7.09, 1.01, 10.93], [8.17, 6.71, 10.05], [6.58, 5.82, 0.66]], "O": [[10.04, 3.36, 9.1], [8.94, 1.04, 7.69], [7.47, 2.26, 3.35], [10.24, 6.05, 6.81], [9.69, 0.16, 5.28], [9.96, 9.5, 2.5], [3.82, 1.24, 0.56], [7.22, 0.35, 5.8], [0.03, 5.2, 3.38], [7.89, 6.83, 5.96], [4.8, 8.49, 3.58], [2.89, 8.3, 1.57], [9.65, 9.83, 9.28], [6.3, 4.68, 6.24], [0.26, 9.63, 4.86], [7.21, 10.17, 8.03], [3.04, 9.05, 6.85], [0.97, 3.68, 10.49], [7.29, 1.65, 0.8], [7.79, 8.8, 1.09], [5.46, 9.1, 0.85], [10.21, 2.87, 3.36], [6.01, 0.25, 10.62], [1.7, 10.35, 2.78], [8.74, 2.63, 5.74], [5.04, 11.17, 7.04], [2.94, 0.86, 6.92], [3.28, 4.08, 0.21], [2.5, 8.09, 4.44], [1.0, 0.91, 5.11], [1.52, 5.91, 0.79], [0.27, 11.13, 7.18], [9.49, 6.64, 2.08], [4.83, 3.32, 1.83], [1.17, 3.48, 1.79], [1.32, 7.07, 6.7], [6.87, 6.37, 10.42], [3.44, 10.71, 4.51], [3.78, 6.59, 5.86], [3.62, 10.19, 10.58], [5.44, 0.85, 2.55], [7.21, 3.35, 8.41], [7.6, 4.98, 1.09], [6.0, 6.65, 4.43], [8.1, 1.09, 9.94], [7.6, 8.75, 3.67], [0.66, 7.59, 2.65], [8.38, 7.52, 8.99], [4.08, 1.18, 9.27], [2.99, 1.75, 3.03], [11.06, 7.58, 8.79], [6.07, 9.19, 5.75], [10.14, 4.32, 1.14], [5.34, 5.07, 0.26], [9.56, 8.58, 6.9], [0.75, 5.13, 8.44], [3.15, 6.06, 2.86], [7.85, 11.05, 2.52], [4.98, 2.65, 7.23], [6.29, 6.96, 1.42], [8.08, 4.87, 4.23], [5.11, 4.96, 8.6], [9.22, 6.24, 10.78], [1.03, 2.6, 8.01], [10.11, 7.35, 4.53], [4.06, 7.29, 10.31]], "Si": [[1.7, 4.29, 0.48], [9.1, 5.52, 0.96], [4.33, 1.3, 7.72], [9.46, 7.21, 6.01], [11.18, 10.95, 5.63], [2.63, 7.71, 6.06], [4.23, 1.8, 2.03], [4.36, 0.31, 10.64], [8.64, 1.1, 6.06], [6.51, 10.46, 6.66], [11.03, 3.87, 2.45], [10.63, 6.64, 3.2], [9.69, 8.42, 8.55], [0.25, 6.45, 7.73], [2.11, 6.89, 1.95], [8.37, 9.53, 2.42], [5.93, 3.96, 7.66], [7.03, 1.14, 2.35], [7.1, 5.62, 5.22], [6.23, 8.34, 4.36], [0.33, 3.66, 9.0]]}}, "density": {"method": "The volume that VASP's r²SCAN+rVV10 gave after the learned potential's quench.", "known_error": "It was 4% from the measured density (root mean square) in 45 oxide glasses and dense films.", "g_per_cm3": 2.31}, "thermal_conductivity": {"method": "Calculated by the harmonic theory of Allen and Feldman, in r²SCAN+rVV10 without spin, by our plane-wave PAW DFT code. That relaxed the cell's atoms again at its volume, to 0.003 eV/Å, and found its force constants by perturbation theory, at 500 eV and Γ. They were interpolated to 4×4×4 wavevectors, with the long-ranged forces of the Born charges. A mode's diffusivity sums its couplings to the others by the heat flux, and we gave that sum's delta function a Gaussian's standard deviation of 1.5 meV, which is four spacings of the lower half of the modes. The modes have Bose–Einstein statistics, and the structure is frozen at every temperature. Anharmonicity, the long free paths of sound waves, any electrons' heat and a film's interfaces are left out.", "known_error": "It usually reads low, and it failed its check on films. For about 55 bulk oxide glasses at room temperature, it gave a median 0.8 of the measured value, and 0.65 to 1.1 for eight in ten. About a quarter of those were measured as diffusivities, which we multiplied by our own heat capacities. For 19 oxide and nitride films the median was 0.8 too, but that range was 0.5 to 1.6, and it predicted the changes between one laboratory's films no better than assuming none. In–Zn and In–Ga–Zn oxides read 0.45 to 0.75, and no oxide of Hf or Zr could be checked. Other temperatures are nearly unchecked, and the cold values can be much lower still, as Si₃N₄'s was at 100 K.", "at_300_k_w_per_m_k": 0.833, "along_x_y_and_z_at_300_k_w_per_m_k": [0.908, 0.837, 0.754], "by_temperature_w_per_m_k": {"100 K": 0.401, "150 K": 0.565, "200 K": 0.682, "250 K": 0.768, "300 K": 0.833, "400 K": 0.923, "500 K": 0.98, "600 K": 1.02}}, "dielectric_response": {"method": "Perturbation theory in r²SCAN+rVV10 by our DFT code, on a shifted 2×2×2 mesh, with the ions' part from the harmonic modes at Γ. One soft mode can dominate that part in a cell.", "known_error": "These weren't themselves checked against measurements. In 356 oxide cells both constants were a median 2% above those of a method in VASP, whose static constant erred by about 25% against measured oxides. That one was 1.6 to 1.8 times too high for five of nine films with much La or Zr, and only 0.4 to 0.6 of the four highest measured constants, those of Nb₂O₅, SrTa₂O₆, LaLuO₃ and a bismuth borate.", "electronic_dielectric_constant": 2.24, "static_dielectric_constant": 4.36, "mean_born_charges_e": {"Al": 2.6, "B": 2.2, "O": -1.61, "Si": 3.17}}, "run_times": ["r²SCAN+rVV10 relaxation, perturbation theory with a field and Allen–Feldman sums in our DFT code (103 atoms): 460 s on 16 vCPUs (AMD EPYC)."]}